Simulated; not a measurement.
{"formula": "In2Ga17", "space_group": "R-3m", "property": "relaxed structure and formation energy", "method": {"name": "r²SCAN", "program": "dft", "known_error": "On alloys and other crystals with few anions or none in our tests, it missed measured formation enthalpies by 0.05 eV per atom and volumes by 1.5% on average. Its competing phases and elements may have used any of our builds. Put on one zero, their energies agreed within 0.13 meV per atom in nine of ten, but about one magnetic run in fifty ended in another state."}, "notes": ["The hull is built from a list of measured and predicted phases of these elements, in the same method. Most of those were relaxed by a learned potential and then loosely by DFT, which in a few left the potential's cell as it was.", "The states at the Fermi level are averaged over about 0.1 eV.", "A label such as Ga1 counts that element's sites, in the structure's order.", "The formation energy is relative to tetragonal In and α-Ga.", "Our list of phases has no other structure of this formula, so none was compared."], "structure": {"cell": {"a": 8.633, "c": 17.17}, "sites": [["In", "6c", 0, 0, 0.3028], ["Ga", "6c", 0, 0, 0.1121], ["Ga", "9d", 0.5, 0, 0.5], ["Ga", "18f", 0.2958, 0, 0], ["Ga", "18h", 0.1359, 0.8641, 0.4498]], "relaxed_in": "r²SCAN", "before_relaxation": {"source": "a calculated one from the Alexandria database", "space_group": "R-3m", "cell": {"a": 9.277, "c": 15.552}, "sites": [["In", "6c", 0, 0, 0.3138], ["Ga", "6c", 0, 0, 0.1039], ["Ga", "9d", 0.5, 0, 0.5], ["Ga", "18f", 0.2878, 0, 0], ["Ga", "18h", 0.1487, 0.8513, 0.4547]]}}, "values": {"formation_energy_eV_per_atom": 0.129, "energy_above_hull_meV_per_atom": 129, "cohesive_energy_eV_per_atom": 2.66, "band_gap_eV": 0.0, "states_at_fermi_level_per_eV_per_atom": 0.38, "unenhanced_sommerfeld_coefficient_mJ_per_K2_per_mol_of_atoms": 0.89, "density_g_per_cm3": 6.36, "volume_Å3_per_atom": 19.44, "magnetic_order": "none", "dimensions_of_bonding": 3, "is_polar": false, "nearest_neighbours_Å": {"Ga–Ga": 2.55, "In–Ga": 3.1}, "neighbours": {"In": "16 Ga at 3.10 to 3.42 Å", "Ga1": "9 Ga (3 at 2.66 and 6 at 3.20 Å) and 1 In at 3.27 Å", "Ga2": "10 Ga (2 at 2.66, 4 at 2.88 and 4 at 3.15 Å) and 2 In at 3.42 Å", "Ga3": "8 Ga (4 at 2.55 to 2.70 and 4 at 3.15 to 3.20 Å) and 2 In at 3.10 Å", "Ga4": "6 Ga (2 at 2.67, 2 at 2.70 and 2 at 2.88 Å) and 2 In at 3.24 and 3.30 Å"}, "lowest_mixture_of_other_formulas": [{"formula": "Ga", "share_of_atoms": 0.895}, {"formula": "In", "share_of_atoms": 0.105}], "energy_above_that_mixture_meV_per_atom": 129}, "notes_on_the_results": {"notes": ["DFT reaches this structure both by itself and after a learned potential has taken the relaxation's first steps. No distortion of lower symmetry was looked for, except any that an order of spins or orbitals brings, so the crystal may be unstable against one.", "No moments survive from a start with parallel spins."]}, "run_times": {"relaxation_and_ground_state": ["The learned potential PET-MAD, first guess at the structure, which DFT may not use (19 atoms): 15 s on 4 vCPUs (AMD EPYC).", "r²SCAN single point, 5 runs (19 atoms): from 14 s (80 k-points, light settings) to 30 s (80 k-points, spin-polarised, light settings) on 4 vCPUs (Intel Xeon), summing to 1.7 min.", "r²SCAN single point (19 atoms, 108 k-points, spin-polarised, light settings): 5 s on 16 vCPUs (AMD EPYC).", "r²SCAN relaxation, 6 runs (19 atoms): from 10 s (50 k-points, 5 steps) to 34 s (7×7×7 k-mesh, 5 steps) on 16 vCPUs, summing to 2.2 min.", "r²SCAN single point with band energies (19 atoms, 175 k-points, bands at 91 k-points): 35 s on 16 vCPUs (Intel Xeon).", "Together these used 54 vCPU-minutes."]}}